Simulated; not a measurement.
{"formula": "CuGeAsS", "space_group": "R3m", "property": "effective masses", "method": {"name": "HSE06 with spin–orbit coupling and without phonons, as the bare bands' conductivity masses, averaged over each edge's carriers at 300 K", "program": "dft"}, "notes": ["Coordinates of k are in the reciprocal axes of the conventional cell.", "The remaining notes are on the crystal's structure and ground state.", "r²SCAN puts Cu's and Ag's filled d levels too high, so such a compound's gap is typically 0.6 to 1.1 eV too narrow, and can close."], "caution": "Some of these results are doubtful; see the notes after them.", "values": {"electron_mass_mₑ": 0.097, "electron_mass_in_the_lightest_direction_mₑ": 0.079, "electron_mass_in_the_heaviest_direction_mₑ": 0.18, "electron_density_of_states_mass_mₑ": 0.098, "effective_density_of_conduction_states_at_300_K_per_cm3": 7.7e+17, "hole_mass_mₑ": 0.46, "hole_mass_in_the_lightest_direction_mₑ": 0.36, "hole_mass_in_the_heaviest_direction_mₑ": 1.2, "hole_density_of_states_mass_mₑ": 0.92, "effective_density_of_valence_states_at_300_K_per_cm3": 2.2e+19}, "structure": {"cell": {"a": 3.843, "c": 18.811}, "sites": [["Cu", "3a", 0, 0, 0], ["Ge", "3a", 0, 0, 0.4823], ["As", "3a", 0, 0, 0.8728], ["S", "3a", 0, 0, 0.3642]], "relaxed_in": "r²SCAN", "starting_structure": "a calculated one from the Alexandria database"}, "ground_state": {"method": "r²SCAN", "program": "dft", "energy_above_hull_meV_per_atom": 0, "magnetic_order": "none"}, "notes_on_the_results": {"notes": ["Electrons at 300 K, from the DFT code's levels in HSE06, with spin–orbit coupling. The sums are on a k-mesh of 232,320 points, which is filled where there are carriers. HSE06's levels were found at 357 distinct points, and give a gap of 0.39 eV. Of the electrons, 96% lie in one valley at Γ and 4% in three valleys at the zone-boundary point k = (0, 0.5, 1), 0.16 eV further from the gap.", "Over all their valleys, the conductivity mass is 0.079 mₑ in the ab plane and 0.18 along c, with a harmonic mean of 0.097. The density-of-states mass is 0.098 mₑ, and so the complexity factor is 1.0, which is that mass over the conductivity mass's harmonic mean in all three directions, both unrounded, to the power 3/2. Among the calculated states within 0.1 eV of the edge and the valleys within 0.2 eV, the next band lies at least 1.17 eV higher at the same wavevector.", "HSE06 can misplace one valley against another by 0.1 eV. The assured values, the least that are left with any one moved that far, though none beyond 0.2 eV is moved towards the edge, are 0.096 mₑ for the density-of-states mass and 1.0 for the complexity factor. With such a move either way, of the farther valleys too, or with none, the conductivity mass is estimated at 0.077 to 0.14 mₑ in whichever direction is then lightest, and 0.18 to 0.25 in the heaviest.", "The least direct gap is only 0.39 eV. Light masses often go nearly as that gap, and then share HSE06's error in it. Their mean at 300 K can be well above the mass at the edge itself.", "Holes at 300 K, from the DFT code's levels in HSE06, with spin–orbit coupling. The sums are on a k-mesh of 56,448 points, which is filled where there are carriers. HSE06's levels were found at 223 distinct points, and give a gap of 0.39 eV. The holes lie in one valley at Γ.", "Over all their valleys, the conductivity mass is 0.36 mₑ in the ab plane and 1.17 along c, with a harmonic mean of 0.46. The density-of-states mass is 0.92 mₑ, and so the complexity factor is 2.8, which is that mass over the conductivity mass's harmonic mean in all three directions, both unrounded, to the power 3/2. Somewhere among the calculated states within 0.1 eV of the edge, the band meets the next."], "on_the_method": {"known_error": "We have no test on so narrow a gap, and in our tests on 15 crystals without moments and with gaps over 1 eV, HSE06's electron masses were typically 10% from the measured ones, while holes' are less sure."}}, "run_times": {"this_property": ["HSE06 single point with band energies, 3 runs (4 atoms, 196 k-points): from 29 s (bands at 2 k-points) to 31 s (bands at 3 k-points) on 16 vCPUs (Intel Xeon), summing to 89 s.", "HSE06 single point (4 atoms, 196 k-points): 21 s on 16 vCPUs (AMD EPYC).", "r²SCAN single point with band energies, 2 runs (4 atoms, 108 k-points, bands at 80 k-points): 13 s each on 4 vCPUs (Intel Xeon).", "HSE06+SOC single point with band energies, 29 runs (4 atoms, 108 k-points): from 1.7 min (bands at 4 k-points) to 15 min (bands at 21 k-points) on 16 vCPUs, summing to 3.2 h.", "Together these used 52 vCPU-hours."]}}